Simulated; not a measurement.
{"material": "amorphous SiO₂/largely crystalline HfO₂ with an oxide layer of 50% Al and 50% Lu", "family": "dipole layers between amorphous silica and largely crystalline hafnia", "design": {"dopant": "Al", "codopant": "Lu", "share": 50}, "added_cations_1e14_per_cm2": {"Al": 3.63, "Lu": 3.63}, "method": "Learned potentials made this structure. NEP89 quenched the two films, and PET-MAD relaxed them, and then, with every mass set to 25 u, melted the middle of the stack at 5000 K, held it at 3200 K for 4.5 ps, cooled it to 1400 K in 9 ps and then to 100 K, and relaxed it. r²SCAN at 500 eV (PAW, Γ point, dipole correction) then relaxed it for up to 12 steps, towards 0.12 eV/Å. Atoms tagged 0 stayed where the potentials put them, and those tagged 2 moved as one body. The undoped stacks' and crystalline oxides' values were calculated beforehand in the DFT code, with the same PAW files. A threshold shift is the vacuum step of a blank, which is the same stack with a layer of HfO₂, less this stack's.", "check_against_measurements": "This method missed its check: for six elements, differences between mean shifts were 0.32 V off, where 0.25 was allowed and predicting no change gives 0.44. That supports a large change's direction, and not its size. The other quantities are unchecked. Measured with Al alone, in other stacks: +40 mV for each 10¹⁴/cm² (Suarez-Segovia et al., IEEE Electron Device Letters), and +0.12 V for 0.56 nm of its oxide (Zheng et al., IEEE Transactions on Electron Devices, 2022). No measured shift was compared for Lu.", "limits": "There is no silicon channel, gate metal or fixed charge, and the layer was put at the interface by hand. The potentials have no explicit long-range electrostatics. PET-MAD's energies favour large dipoles more than r²SCAN's do, so it probably exaggerates differences between layers. The slab's free faces can set its gap. The melt's height is fixed by an assumed volume for each oxide, which the added thickness mostly repeats.", "note": "This is one small glass. Its step scatters from glass to glass by 0.6 to 1.2 V, depending on the layer, so only the mean of many is a prediction. A state's shares are as the DFT code divides it among the atoms, and another division would give other shares.", "zero_of_the_shifts": "The blank only adds HfO₂ to HfO₂, which should shift nothing, yet its vacuum step lies 0.26 ± 0.05 V from that of the stack with no layer, for an unknown cause. So the zero of these shifts is unsure by about that much, and those from the blank were mostly more negative than the measured ones. This layer's mean shift is negative from the blank and positive from the stack with no layer, so the calculation doesn't show which way it moves a threshold.", "threshold_shift_of_all_cells_V": {"mean": -0.135, "standard_error": 0.084, "cells": 128, "mean_from_the_stack_with_no_layer": 0.13}, "r2SCAN": {"vacuum_step_hafnia_less_silica_eV": -0.537, "slab_gap_eV": 3.975, "highest_filled_state_shares": {"O": 0.96, "Si": 0.0, "Hf": 0.04, "Lu": 0.0, "Al": 0.0}, "lowest_empty_state_shares": {"O": 0.44, "Si": 0.0, "Hf": 0.54, "Lu": 0.01, "Al": 0.0}, "threshold_shift_V": -0.964, "largest_force_left_eV_per_angstrom": 0.16, "dopants": {"Al": {"effective_coordination_number": 4.04, "oxygen_bond_angstrom": 1.785, "share_of_its_oxygens_on_Si": 0.6, "share_of_its_oxygens_on_Hf": 0.33}, "Lu": {"effective_coordination_number": 5.01, "oxygen_bond_angstrom": 2.186, "share_of_its_oxygens_on_Si": 0.6, "share_of_its_oxygens_on_Hf": 0.4}}, "Si_O_Si_bridges": 39, "oxygens_on_one_Si": 18, "O_O_bonds": 0}, "structure_from_the_learned_potentials": {"cell_angstrom": [10.5, 10.5, 29.0], "elements": "O Si O O O O Si O O O Si O O O Si O O Si O Si O Si O O O Si O Si Si O Si Si O O O O Si O O O O O Si O O O O O Si Si Si Si O O O O O O O O Si O O Si Si Si O O Si O Si O O Hf O Hf Hf Hf Hf O Hf O Hf Hf O O Hf O Hf O Hf O Hf O O Hf O O O Hf O Hf O O O O O O O O O O Hf O O O O O O O O O O O Hf Hf Hf O Hf O O Hf O O O O Hf O Hf O Hf O O O Lu O O O Lu Al Lu Lu O O O Al O O O O Al O Al O", "tags": "01010000100110100100010101110100001000111101111011010101101111101001001111221122122112121211222211111221222112212122211112221221111212111222212111111111111111111111", "positions_angstrom": [[2.121, 7.28, 5.335], [6.396, 9.144, 9.977], [10.264, 1.556, 8.07], [6.26, 3.006, 13.331], [2.691, 8.242, 7.824], [8.355, 8.876, 6.889], [4.831, 10.38, 6.218], [0.05, 10.174, 6.109], [6.256, 0.281, 10.025], [6.27, 8.581, 8.457], [0.687, 0.964, 6.846], [2.832, 8.611, 12.092], [9.479, 0.886, 11.026], [10.127, 7.461, 5.706], [1.528, 8.468, 11.227], [0.096, 8.623, 8.121], [5.405, 4.219, 6.484], [5.098, 4.473, 10.096], [1.073, 3.748, 7.674], [0.381, 2.865, 8.829], [3.674, 9.359, 5.64], [8.322, 5.984, 14.599], [3.021, 3.514, 5.811], [4.577, 2.846, 16.613], [0.8, 4.905, 5.351], [6.02, 1.378, 13.215], [3.615, 4.329, 10.696], [5.175, 1.41, 10.493], [0.868, 6.426, 5.918], [5.677, 2.875, 10.0], [1.425, 3.586, 6.099], [3.498, 0.993, 8.441], [4.831, 1.484, 5.744], [4.603, 10.494, 7.811], [7.953, 9.083, 10.808], [6.742, 6.724, 6.727], [9.913, 8.779, 6.659], [4.023, 2.496, 8.043], [1.214, 2.145, 10.055], [1.196, 1.471, 12.439], [4.556, 4.934, 15.115], [8.685, 7.107, 13.471], [6.857, 8.356, 6.971], [0.447, 4.728, 11.99], [5.196, 9.225, 13.552], [9.894, 3.894, 9.652], [6.1, 4.979, 11.329], [1.055, 6.288, 7.537], [9.598, 4.735, 11.046], [6.972, 4.284, 12.495], [1.317, 7.613, 8.427], [4.796, 9.922, 14.922], [0.813, 2.128, 5.696], [3.162, 7.234, 15.386], [2.126, 0.716, 7.588], [4.442, 6.594, 13.049], [3.669, 0.947, 10.019], [6.137, 9.443, 5.975], [7.09, 5.107, 13.93], [1.576, 7.421, 9.982], [3.727, 6.11, 14.368], [8.422, 3.922, 11.899], [9.202, 9.426, 12.839], [5.452, 5.758, 7.098], [8.463, 10.405, 11.801], [3.242, 7.932, 6.306], [4.287, 6.706, 6.491], [5.421, 8.335, 10.902], [4.372, 2.923, 6.5], [5.309, 5.519, 8.704], [0.626, 0.938, 11.046], [9.046, 6.251, 10.84], [4.304, 10.163, 20.096], [9.961, 4.003, 19.295], [2.579, 3.486, 21.644], [4.329, 4.9, 22.13], [6.111, 3.64, 15.621], [9.473, 1.693, 16.287], [4.329, 10.147, 22.144], [6.083, 6.012, 21.85], [3.09, 8.645, 16.867], [9.578, 3.482, 21.648], [0.829, 4.897, 22.13], [2.404, 0.848, 19.484], [6.194, 9.933, 18.505], [2.579, 0.76, 21.848], [7.861, 5.905, 17.988], [4.328, 8.773, 23.615], [9.689, 0.749, 19.419], [7.825, 3.524, 23.603], [5.96, 1.079, 19.682], [3.159, 10.08, 15.148], [9.58, 2.231, 23.232], [2.578, 8.734, 21.66], [4.326, 3.528, 23.601], [0.83, 10.145, 22.144], [7.859, 0.353, 20.144], [6.694, 7.426, 18.561], [0.355, 7.788, 12.131], [7.626, 9.026, 17.252], [7.889, 9.324, 15.4], [7.831, 4.898, 22.134], [0.829, 6.332, 23.661], [10.192, 0.224, 15.008], [4.33, 1.089, 23.66], [6.076, 3.487, 21.646], [6.077, 8.735, 21.66], [0.983, 5.121, 19.975], [6.32, 4.73, 17.314], [0.83, 1.087, 23.662], [0.832, 3.526, 23.601], [0.77, 10.162, 20.02], [2.579, 7.478, 23.239], [4.304, 5.191, 19.904], [7.835, 6.331, 23.664], [9.579, 0.754, 21.852], [6.081, 0.76, 21.85], [9.282, 2.442, 18.215], [7.852, 2.61, 15.676], [0.859, 2.419, 15.944], [9.069, 7.763, 17.87], [9.58, 6.01, 21.846], [9.577, 8.731, 21.659], [4.329, 6.333, 23.659], [4.813, 3.75, 18.505], [7.828, 10.145, 22.146], [6.08, 2.235, 23.231], [6.478, 2.636, 18.781], [2.567, 6.004, 19.098], [4.043, 2.101, 19.414], [2.472, 10.319, 17.822], [2.58, 2.236, 23.23], [5.114, 9.125, 16.317], [2.578, 6.012, 21.845], [2.924, 2.616, 14.0], [0.004, 7.827, 15.374], [5.376, 8.428, 19.592], [7.83, 1.086, 23.665], [9.581, 7.478, 23.239], [0.829, 8.773, 23.615], [6.081, 7.481, 23.241], [9.054, 0.015, 17.618], [7.824, 8.772, 23.617], [3.824, 7.716, 18.636], [1.669, 0.972, 14.474], [1.564, 7.257, 17.691], [2.336, 5.219, 13.996], [7.36, 0.743, 12.594], [2.289, 3.551, 12.179], [9.436, 9.15, 14.636], [0.533, 6.304, 13.726], [2.702, 3.709, 15.767], [2.925, 4.622, 17.784], [9.882, 5.336, 17.694], [1.077, 9.936, 10.655], [9.052, 7.715, 11.839], [8.208, 4.888, 19.752], [9.677, 5.141, 14.779], [0.812, 2.155, 19.54], [7.76, 6.516, 15.996], [4.498, 8.18, 12.36], [4.887, 1.296, 12.082], [10.443, 7.041, 17.035], [5.543, 0.922, 14.692]]}, "structure_after_r2SCAN": {"cell_angstrom": [10.5, 10.5, 29.0], "elements": "O Si O O O O Si O O O Si O O O Si O O Si O Si O Si O O O Si O Si Si O Si Si O O O O Si O O O O O Si O O O O O Si Si Si Si O O O O O O O O Si O O Si Si Si O O Si O Si O O Hf O Hf Hf Hf Hf O Hf O Hf Hf O O Hf O Hf O Hf O Hf O O Hf O O O Hf O Hf O O O O O O O O O O Hf O O O O O O O O O O O Hf Hf Hf O Hf O O Hf O O O O Hf O Hf O Hf O O O Lu O O O Lu Al Lu Lu O O O Al O O O O Al O Al O", "tags": "01010000100110100100010101110100001000111101111011010101101111101001001111221122122112121211222211111221222112212122211112221221111212111222212111111111111111111111", "positions_angstrom": [[2.121, 7.28, 5.335], [6.466, 9.206, 9.941], [10.264, 1.556, 8.07], [6.386, 3.14, 13.226], [2.691, 8.242, 7.824], [8.355, 8.876, 6.889], [4.831, 10.38, 6.218], [0.05, 10.174, 6.109], [6.306, 0.339, 9.942], [6.27, 8.581, 8.457], [0.687, 0.964, 6.846], [2.958, 8.8, 12.006], [9.599, 1.013, 10.904], [10.127, 7.461, 5.706], [1.641, 8.541, 11.19], [0.096, 8.623, 8.121], [5.405, 4.219, 6.484], [5.141, 4.508, 10.068], [1.073, 3.748, 7.674], [0.381, 2.865, 8.829], [3.674, 9.359, 5.64], [8.247, 6.301, 14.496], [3.021, 3.514, 5.811], [4.769, 3.0, 16.545], [0.8, 4.905, 5.351], [6.186, 1.512, 13.11], [3.665, 4.351, 10.659], [5.231, 1.46, 10.437], [0.868, 6.426, 5.918], [5.73, 2.925, 9.948], [1.425, 3.586, 6.099], [3.498, 0.993, 8.441], [4.831, 1.484, 5.744], [4.603, 10.494, 7.811], [8.053, 9.195, 10.697], [6.742, 6.724, 6.727], [9.913, 8.779, 6.659], [4.023, 2.496, 8.043], [1.314, 2.189, 9.99], [1.341, 1.528, 12.367], [4.683, 5.016, 14.976], [8.673, 7.27, 13.275], [6.857, 8.356, 6.971], [0.513, 4.802, 11.946], [5.427, 9.264, 13.455], [9.918, 3.908, 9.644], [6.148, 5.077, 11.253], [1.055, 6.288, 7.537], [9.68, 4.843, 10.983], [7.034, 4.46, 12.44], [1.317, 7.613, 8.427], [5.082, 10.014, 14.806], [0.813, 2.128, 5.696], [3.474, 7.403, 15.359], [2.126, 0.716, 7.588], [4.402, 6.665, 12.918], [3.717, 0.964, 10.016], [6.137, 9.443, 5.975], [7.078, 5.317, 13.855], [1.643, 7.454, 9.974], [3.829, 6.221, 14.325], [8.491, 4.114, 11.868], [9.393, 9.564, 12.668], [5.452, 5.758, 7.098], [8.586, 10.521, 11.67], [3.242, 7.932, 6.306], [4.287, 6.706, 6.491], [5.53, 8.381, 10.876], [4.372, 2.923, 6.5], [5.309, 5.519, 8.704], [0.74, 0.989, 10.99], [9.217, 6.373, 10.701], [4.61, 10.468, 19.867], [10.249, 4.252, 19.109], [2.884, 3.86, 21.425], [4.634, 5.274, 21.911], [6.27, 3.737, 15.477], [9.654, 1.834, 16.096], [4.634, 10.522, 21.924], [6.388, 6.386, 21.631], [3.328, 8.85, 16.775], [9.883, 3.856, 21.429], [1.134, 5.272, 21.911], [2.706, 1.164, 19.28], [6.551, 10.11, 18.351], [2.884, 1.134, 21.628], [8.098, 6.121, 17.806], [4.633, 9.148, 23.396], [9.972, 1.001, 19.149], [8.13, 3.899, 23.384], [6.272, 1.328, 19.442], [3.454, 10.175, 15.036], [9.885, 2.606, 23.013], [2.883, 9.108, 21.441], [4.631, 3.902, 23.382], [1.135, 10.52, 21.924], [8.167, 0.71, 19.933], [6.886, 7.566, 18.425], [0.49, 7.856, 12.116], [7.731, 9.124, 16.93], [8.114, 9.693, 15.159], [8.136, 5.272, 21.914], [1.134, 6.706, 23.442], [10.462, 0.386, 14.819], [4.635, 1.463, 23.441], [6.381, 3.862, 21.427], [6.382, 9.11, 21.441], [1.237, 5.434, 19.769], [6.601, 4.94, 17.055], [1.135, 1.462, 23.443], [1.137, 3.901, 23.382], [1.089, 10.492, 19.812], [2.884, 7.853, 23.02], [4.611, 5.522, 19.714], [8.14, 6.706, 23.444], [9.884, 1.129, 21.633], [6.386, 1.134, 21.63], [9.554, 2.698, 17.995], [8.016, 2.713, 15.48], [1.058, 2.556, 15.806], [9.247, 7.982, 17.666], [9.886, 6.384, 21.626], [9.882, 9.106, 21.44], [4.634, 6.707, 23.44], [5.09, 4.023, 18.36], [8.133, 10.52, 21.926], [6.385, 2.61, 23.012], [6.756, 2.895, 18.54], [2.852, 6.295, 18.951], [4.35, 2.417, 19.304], [2.774, 10.62, 17.619], [2.885, 2.611, 23.01], [5.466, 9.275, 16.208], [2.883, 6.386, 21.626], [3.111, 2.756, 13.904], [0.149, 7.992, 15.199], [5.675, 8.676, 19.45], [8.135, 1.461, 23.446], [9.886, 7.852, 23.02], [1.134, 9.148, 23.396], [6.386, 7.855, 23.022], [9.305, 0.219, 17.411], [8.13, 9.146, 23.398], [4.076, 8.009, 18.514], [1.94, 1.072, 14.393], [1.787, 7.56, 17.554], [2.368, 5.384, 14.095], [7.51, 0.884, 12.46], [2.36, 3.614, 12.132], [9.664, 9.364, 14.467], [0.526, 6.327, 13.673], [2.877, 3.823, 15.726], [3.193, 4.907, 17.643], [10.14, 5.601, 17.5], [1.139, 9.98, 10.575], [9.192, 7.838, 11.707], [8.474, 5.171, 19.557], [9.539, 5.383, 14.767], [1.124, 2.473, 19.281], [7.719, 7.032, 15.826], [4.588, 8.268, 12.312], [5.01, 1.367, 12.032], [10.669, 7.308, 16.905], [5.759, 1.031, 14.584]]}, "run_times": ["melt and quench of 2 cells with the learned potential PET-MAD, 64 runs (164 atoms): 1,995 to 9,779 s each on 4 vCPUs (AMD EPYC, Intel Xeon).", "r²SCAN relaxation, 128 runs (164 atoms): 112 to 1,323 s each on 16 vCPUs (AMD EPYC, Intel Xeon).", "HSE06 single point, 4 runs (164 atoms): 465 to 847 s each on 16 vCPUs (AMD EPYC, Intel Xeon)."]}